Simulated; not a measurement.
{"formula": "CuAsSe", "space_group": "P-3m1", "property": "relaxed structure and formation energy", "method": {"name": "r²SCAN", "program": "dft", "known_error": "On compounds other than oxides and halides in our tests, it missed measured formation enthalpies by 0.06 eV per atom and volumes by 1.6% on average. Its competing phases and elements may have used any of our builds. Put on one zero, their energies agreed within 0.13 meV per atom in nine of ten, but about one magnetic run in fifty ended in another state."}, "notes": ["A learned potential took the relaxation's first steps, and DFT finished it. No distortion of lower symmetry was looked for, except any that an order of spins or orbitals brings, so the crystal may be unstable against one.", "The hull is built from a list of measured and predicted phases of these elements, in the same method. Most of those were relaxed by a learned potential and then loosely by DFT, which in a few left the potential's cell as it was.", "In our tests the cohesive energies of 22 transition metals missed by 0.4 eV per atom on average, and a compound carries its elements' errors in proportion.", "The states at the Fermi level are averaged over about 0.1 eV.", "The formation energy is relative to fcc Cu, black As (not its usual form) and trigonal Se."], "values": {"formation_energy_eV_per_atom": -0.108, "energy_above_hull_meV_per_atom": 65, "cohesive_energy_eV_per_atom": 3.21, "band_gap_eV": 0.0, "states_at_fermi_level_per_eV_per_atom": 0.28, "unenhanced_sommerfeld_coefficient_mJ_per_K2_per_mol_of_atoms": 0.65, "density_g_per_cm3": 5.61, "volume_Å3_per_atom": 21.47, "magnetic_order": "none", "dimensions_of_bonding": 3, "is_polar": false, "nearest_neighbours_Å": {"Cu–As": 2.35, "Cu–Se": 2.36}, "neighbours": {"Cu": "1 As at 2.35 Å and 3 Se at 2.36 Å [CuAsSe₃ tetrahedron, angles 106 to 113°]", "As": "1 Cu at 2.35 Å and 3 As at 2.56 Å", "Se": "3 Cu at 2.36 Å and 1 Se at 2.48 Å"}, "shortest_distances_of_other_pairs_Å": {"Cu–Cu": 3.92}, "lowest_mixture_of_other_formulas": [{"formula": "Cu3AsSe4", "space_group": "I-42m", "share_of_atoms": 0.516, "formation_energy_eV_per_atom": -0.194, "structure_is_from": "the Materials Project"}, {"formula": "CuAs10", "space_group": "P-1", "share_of_atoms": 0.296, "formation_energy_eV_per_atom": -0.011, "structure_is_by_analogy": true}, {"formula": "Cu3Se2", "space_group": "P-42_1m", "share_of_atoms": 0.188, "formation_energy_eV_per_atom": -0.191, "structure_is_from": "the Materials Project"}], "energy_above_that_mixture_meV_per_atom": 32}, "measured": ["Measured on CuAsSe (Pbcn): density 5.5 g/cm³ (single crystal, measured density).", "Measured on CuAsSe (Pbcn): volume 21.29 Å³/atom (diffraction)."], "structure": {"cell": {"a": 3.918, "c": 9.691}, "sites": [["Cu", "2d", "1/3", "2/3", 0.1957], ["As", "2d", "1/3", "2/3", 0.4381], ["Se", "2c", 0, 0, 0.1278]], "relaxed_in": "r²SCAN", "before_relaxation": {"source": "a calculated one from the Alexandria database", "space_group": "P-3m1", "cell": {"a": 3.97, "c": 9.779}, "sites": [["Cu", "2d", "1/3", "2/3", 0.194], ["As", "2d", "1/3", "2/3", 0.4382], ["Se", "2c", 0, 0, 0.1283]]}}, "notes_on_the_results": {"notes": ["Through its 1 As and 3 Se, Cu shares corners with 6 Cu (Cu–Se–Cu 113°).", "The crystal lies 65 meV per atom above another structure of this formula, one from the Materials Project in space group Pnma. That structure has a formation energy of −0.172 eV per atom and 21.4 Å³ per atom, and is listed with 12 atoms in its primitive cell. On its own mesh of k-points, that structure's gap is zero in r²SCAN.", "Another structure of this formula, a measured one (COD 1528199) in space group Pbcn, lies 61 meV per atom below the crystal.", "No lower state came from starting with parallel spins.", "Its electrons could fill whole bands, but these overlap the next by at least 1.14 eV."]}, "run_times": {"relaxation_and_ground_state": ["The learned potential PET-MAD, first guess at the structure, which DFT may not use (6 atoms): 18 s on 4 vCPUs (AMD EPYC).", "r²SCAN single point, 5 runs (6 atoms): from 6 s (72 k-points, spin-polarised) to 16 s (845 k-points) on 4 vCPUs (AMD EPYC), summing to 46 s.", "r²SCAN relaxation (6 atoms, 400 k-points, 6 steps): 16 s on 4 vCPUs (AMD EPYC).", "r²SCAN relaxation (6 atoms, 845 k-points, 5 steps): 9 s on 16 vCPUs (AMD EPYC).", "r²SCAN single point with band energies (6 atoms, 400 k-points, bands at 235 k-points): 18 s on 4 vCPUs (AMD EPYC).", "Together these used 8.9 vCPU-minutes."]}}